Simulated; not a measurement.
{"material": "amorphous ZnSnO₃", "defect": "holes trapped by the film itself, singly and as a closed-shell pair", "method": "These results are calculated by density functional theory, in the hybrid HSE06 unless a key names another functional. The film is modelled by 6 periodic cells, with no surface, which were chosen from 8 for a low energy and a wide gap. First the learned potential PET-MAD-S 1.6 quenched them from the melt at about 60 K/ps, with springs to keep hot anions from pairing. r²SCAN then aged each by keeping whichever of over 100 local disturbances lowered it, and r²SCAN+rVV10 relaxed it to zero stress. Plain r²SCAN then relaxed its atoms once more. Each site is one cell, with the deepest trap that was found in it at each charge. A pair can lie elsewhere than a single carrier, or switch several bonds, so U needn't be one trap's. Our plane-wave PAW DFT code relaxed each charge at fixed volume and spin, first in r²SCAN (500 eV) from distorted starts and from the neighbouring charges' structures, and then in HSE06 (450 eV) from the best of those, at the k-point (¼, ¼, ¼), with Γ too for the band edges. Spin–orbit coupling and zero-point motion are left out. Charged cells have Kumagai and Oba's correction, and vertical levels that of Gake et al., both in our own code, with the film's dielectric constants from perturbation theory in r²SCAN, at Γ in one to three of its cells.", "known_error": "In our tests, mostly on vacancies, H and main-group guests in oxides and nitrides, a site's thermodynamic level in HSE06 moved by 0.05 eV in VASP at the same structures (root mean square), by 0.2 in a cell four times as large, and by 0.2 with 60% more starts, which moved a mean of six sites by 0.1. Most hardly moved, and a few by 1 eV or more. Those starts moved HSE06's vertical levels by 0.4 eV, and formation energies in both HSE06 and r²SCAN by 0.2, apart from two sites in Si₃N₄. Where we compared them, HSE06's gaps of such cells lay from about 1.5 eV under measured ones (SiO₂ and AlN) to about 1 over (Nb₂O₅), so whether a level near an edge is in a real film's gap isn't settled.", "check_against_measurements": "In HSE06, eleven vertical levels in amorphous oxides were 0.9 eV from measured absorption, photoemission and detrapping energies (root mean square), which misses our bar of 0.6, though an absorption also has the attraction that these leave out. The error in a change was 1.2 eV, against 2.1 for predicting none. HSE06's thermodynamic levels in two silicate glasses failed against redox potentials in melts: under 80% of pairs were in order, and changes were worse than predicting none. A melt compensates each charge and these cells don't, and the errors follow the defect's charge, by about 1 eV for each unit.", "definitions": "A level is the Fermi level at which two relaxed charges are equal in energy, whatever barrier lies between them. A vertical level keeps the atoms of its first charge, and has no attraction between electron and hole. Each method's edges are its own highest filled and lowest empty levels of the same cell with nothing added. They can be tail states, and they and the film's own traps can lie on the miscoordinated atoms that a fast quench leaves. U is the level at which a charge gains an electron less that at which it loses one. A carrier counts as spread if under about half of it lies in a sphere of 15 atoms' volume. So small a cell can't hold a shallow, hydrogen-like state. A state with no unpaired electron is spin-restricted. Each method has its own state of each charge, which is the lowest that it found, except that one with a spread carrier has to be 0.7 eV lower to count. Charges that weren't tried can be lower, as the film itself can trap further carriers. A bond is any contact within 0.45 Å of the covalent radii's sum that no third atom bridges at over 80°. An atom's spin or share is that in its Voronoi cell.", "charges_tried": ["+2", "+1", "0"], "site": "6 of 6", "the_host_cells_atoms_by_number_of_bonds_in_r2scan": {"O": {"3": 43, "4": 20}, "Sn": {"5": 6, "6": 15}, "Zn": {"4": 16, "5": 5}}, "structure_before_relaxing_made_from_the_r2scan_host": {"lattice_angstrom": [[10.931, -0.06, -0.038], [-0.057, 10.764, -0.009], [-0.039, -0.009, 11.216]], "positions_angstrom": {"O1": [8.85, 0.82, 0.41], "O2": [0.03, 9.98, 2.48], "O3": [3.78, 0.92, 6.0], "O4": [9.13, 6.54, 5.35], "O5": [6.94, 2.47, 2.72], "O6": [0.09, 7.4, 3.5], "O7": [7.5, 9.18, 10.05], "O8": [3.66, 3.14, 4.32], "O9": [6.67, 7.82, 4.94], "O10": [1.49, 5.23, 7.82], "O11": [2.49, 6.38, 4.69], "O12": [9.9, 8.09, 0.79], "O13": [5.19, 1.1, 9.05], "O14": [1.04, 8.43, 9.97], "O15": [1.39, 2.72, 6.97], "O16": [0.16, 9.62, 6.33], "O17": [8.4, 1.33, 8.66], "O18": [10.15, 7.43, 7.9], "O19": [6.67, 2.05, 6.4], "O20": [10.23, 5.59, 9.91], "O21": [7.55, 6.45, 10.49], "O22": [5.57, 5.61, 3.37], "O23": [9.93, 2.51, 2.31], "O24": [7.69, 4.59, 1.11], "O25": [5.06, 8.12, 0.39], "O26": [9.46, 3.15, 10.82], "O27": [7.79, 9.44, 2.19], "O28": [5.07, 5.14, 11.92], "O29": [5.25, 8.93, 8.5], "O30": [4.6, 8.67, 2.99], "O31": [5.09, 5.97, 9.47], "O32": [0.3, 4.28, 4.61], "O33": [3.5, 3.14, 10.13], "O34": [3.05, 5.8, 2.16], "O35": [7.09, 6.81, 7.83], "O36": [1.99, 7.91, 7.73], "O37": [4.65, 6.7, 6.61], "O38": [9.16, 1.73, 5.3], "O39": [0.8, 2.66, 9.71], "O40": [2.32, 9.14, 4.65], "O41": [3.38, 0.27, -0.01], "O42": [0.52, 0.4, 0.07], "O43": [6.07, 10.71, 4.37], "O44": [2.33, 0.14, 8.51], "O45": [4.39, 9.18, 6.18], "O46": [8.46, 4.35, 4.12], "O47": [1.25, 1.35, 3.98], "O48": [6.56, 2.66, 10.96], "O49": [4.16, 3.8, 7.36], "O50": [7.84, 9.45, 6.82], "O51": [10.45, 5.29, 1.55], "O52": [6.58, 4.74, 5.91], "O53": [3.79, 0.43, 2.8], "O54": [4.28, 2.77, 1.44], "O55": [10.21, 10.38, 8.95], "O56": [8.44, 6.71, 2.8], "O57": [9.21, 9.49, 4.53], "O58": [6.89, 4.1, 8.69], "O59": [9.34, 4.28, 7.21], "O60": [1.84, 5.34, 10.55], "O61": [5.78, 0.16, 0.94], "O62": [2.3, 8.64, 1.45], "O63": [1.64, 3.3, 1.23], "Sn64": [4.01, 10.29, 4.56], "Sn65": [5.57, 5.25, 7.63], "Sn66": [2.43, 3.54, 8.43], "Sn67": [6.09, 7.77, 9.91], "Sn68": [9.93, 1.39, 9.9], "Sn69": [8.26, 2.65, 1.21], "Sn70": [8.15, 3.34, 5.93], "Sn71": [9.49, 8.31, 6.16], "Sn72": [0.61, 9.2, 0.56], "Sn73": [0.19, 4.24, 11.27], "Sn74": [0.83, 6.62, 9.08], "Sn75": [0.87, 9.58, 8.2], "Sn76": [7.26, 6.0, 4.41], "Sn77": [6.1, 8.25, 6.81], "Sn78": [6.52, 4.71, 10.6], "Sn79": [9.45, 8.53, 2.76], "Sn80": [2.96, 7.67, 6.04], "Sn81": [4.05, 9.67, 1.27], "Sn82": [3.22, 4.43, 0.62], "Sn83": [4.84, 1.62, 10.95], "Sn84": [10.13, 5.52, 3.56], "Zn85": [8.95, 6.29, 0.67], "Zn86": [6.49, 8.99, 3.42], "Zn87": [2.28, 2.12, 5.45], "Zn88": [10.54, 2.41, 4.13], "Zn89": [4.13, 10.63, 7.94], "Zn90": [0.66, 10.25, 4.46], "Zn91": [6.7, 2.13, 8.45], "Zn92": [7.51, 10.12, 0.45], "Zn93": [8.22, 10.15, 8.62], "Zn94": [5.88, 4.02, 2.28], "Zn95": [1.99, 7.36, 3.0], "Zn96": [-0.34, 0.94, 1.79], "Zn97": [8.82, 5.83, 8.37], "Zn98": [3.6, 5.01, 3.98], "Zn99": [4.89, 2.59, 5.84], "Zn100": [4.8, 6.81, 1.9], "Zn101": [5.79, 1.03, 2.75], "Zn102": [7.88, 0.27, 5.33], "Zn103": [1.96, 1.11, 10.2], "Zn104": [0.22, 4.29, 6.56], "Zn105": [2.72, 2.17, 2.69]}}, "gap_in_hse06_ev": 2.66, "gap_in_r2scan_ev": 1.42, "levels": [{"charges": "+2/+1", "above_valence_edge_in_hse06_ev": 0.57, "below_conduction_edge_in_hse06_ev": 2.09, "above_valence_edge_in_r2scan_ev": -0.63}, {"charges": "+1/0", "above_valence_edge_in_hse06_ev": 0.58, "below_conduction_edge_in_hse06_ev": 2.08, "above_valence_edge_in_r2scan_ev": -0.11}, {"charges": "+2/0", "above_valence_edge_in_hse06_ev": 0.58, "below_conduction_edge_in_hse06_ev": 2.09, "above_valence_edge_in_r2scan_ev": -0.37}], "vertical_levels": [{"from_charge": "+1", "to_charge": "0", "above_valence_edge_in_hse06_ev": 2.1, "below_conduction_edge_in_hse06_ev": 0.56}], "u_by_charge_in_hse06_ev": {"+1": 0.02}, "states_in_hse06": [{"charge": "+2", "unpaired_electrons": 0, "carriers": "bound", "lowest_of_the_charges_tried_at_fermi_levels": "below 0.57 eV", "correction_included_in_hse06_ev": 0.47, "new_bonds_between_anions": ["O7–O29 at 1.50 Å"], "trapped_pairs": [{"what": "two holes, in a new bond", "mainly_on": [{"atom": "O7", "bonds": "O at 1.50, Zn at 2.04, Zn at 2.13, Sn at 2.22 Å"}, {"atom": "O29", "bonds": "O at 1.50, Sn at 2.05, Sn at 2.26 Å"}]}], "unpaired_electrons_tried_in_either_method": [0], "starts": {"HSE06": 2, "r²SCAN": 16}, "largest_force_ev_per_angstrom": 0.035, "relaxed_positions_of_atoms_that_moved_over_0.15_angstrom": {"O1": [8.74, 0.76, 0.22], "O7": [7.11, 9.32, 9.63], "O11": [2.62, 6.49, 4.69], "O17": [8.5, 1.44, 8.56], "O21": [7.47, 6.44, 10.63], "O27": [7.75, 9.27, 2.03], "O29": [5.83, 9.18, 8.87], "O31": [4.92, 5.88, 9.46], "O35": [7.01, 6.84, 8.0], "O37": [4.68, 6.85, 6.78], "O40": [2.47, 9.25, 4.84], "O45": [4.54, 9.34, 6.46], "Sn64": [4.16, 10.29, 4.63], "Sn67": [5.94, 7.48, 10.0], "Sn69": [8.31, 2.51, 1.2], "Zn89": [3.99, 11.05, 7.73], "Zn93": [8.38, 10.31, 8.37], "Zn96": [0.21, 1.09, 1.94], "Zn102": [8.02, 0.21, 5.14]}}, {"charge": "+1", "unpaired_electrons": 1, "carriers": "bound", "lowest_of_the_charges_tried_at_fermi_levels": "above 0.57 eV and below 0.58 eV", "correction_included_in_hse06_ev": 0.12, "atoms_with_most_spin": [{"atom": "O7", "spin": 0.6, "bonds": "Zn at 1.95, Zn at 1.96, Sn at 2.09 Å"}, {"atom": "O29", "spin": 0.38, "bonds": "Sn at 1.99, Sn at 2.06 Å"}], "other_minima": [{"uncorrected_energy_over_this_in_hse06_ev": 0.11, "unpaired_electrons": 1}, {"uncorrected_energy_over_this_in_hse06_ev": 0.18, "unpaired_electrons": 1}, {"uncorrected_energy_over_this_in_hse06_ev": 0.25, "unpaired_electrons": 1}, {"uncorrected_energy_over_this_in_hse06_ev": 0.43, "unpaired_electrons": 1}], "unpaired_electrons_tried_in_either_method": [1], "starts": {"HSE06": 6, "r²SCAN": 9}, "largest_force_ev_per_angstrom": 0.038, "relaxed_positions_of_atoms_that_moved_over_0.15_angstrom": {"O29": [5.52, 9.03, 8.63], "O37": [4.67, 6.78, 6.73], "O40": [2.41, 9.2, 4.75], "O45": [4.47, 9.26, 6.32], "Sn67": [6.0, 7.65, 9.98], "Zn89": [4.06, 10.88, 7.8]}}, {"charge": "0", "unpaired_electrons": 0, "lowest_of_the_charges_tried_at_fermi_levels": "above 0.58 eV", "unpaired_electrons_tried_in_either_method": [0], "starts": {"HSE06": 2, "r²SCAN": 2}, "largest_force_ev_per_angstrom": 0.005}]}